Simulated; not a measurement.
{"material": "amorphous SiO₂/largely crystalline HfO₂ with an oxide layer of 50% Ge and 50% La, at 3.6×10¹⁴ cations/cm²", "family": "thinner and thicker dipole layers between amorphous silica and largely crystalline hafnia", "design": {"dopant": "La", "codopant": "Ge", "share": 50, "cations": 4}, "added_cations_1e14_per_cm2": {"Ge": 1.81, "La": 1.81}, "method": "Learned potentials made this structure. NEP89 quenched the two films, and PET-MAD relaxed them, and then, with every mass set to 25 u, melted the middle of the stack at 5000 K, held it at 3200 K for 4.5 ps, cooled it to 1400 K in 9 ps and then to 100 K, and relaxed it. r²SCAN at 500 eV (PAW, Γ point, dipole correction) then relaxed it for up to 12 steps, towards 0.12 eV/Å. Atoms tagged 0 stayed where the potentials put them, and those tagged 2 moved as one body. The undoped stacks' and crystalline oxides' values were calculated beforehand in the DFT code, with the same PAW files. A threshold shift is the vacuum step of a blank, which is the same stack with a layer of HfO₂, less this stack's. The blank's layer has as many cations as this one. What HSE06 adds to the blank is taken from a blank with eight. No cell was tested for whether bonds still join the silica to the hafnia.", "check_against_measurements": "At this dose the method failed its check. With La, Al and Y, mean shifts from the blank were 0.165 V off, where predicting no shift gives 0.166, though the three came out in the measured order. From the stack with no layer, which wasn't the check's zero, they were 0.05 V off. The measured values were interpolated or scaled from other doses, and the other elements and quantities are unchecked at this one. No measured shift was compared for Ge. Measured with La alone, in other stacks: −55 mV for each 10¹⁴/cm² (Suarez-Segovia et al., IEEE Electron Device Letters), and −0.35 V from a cap of unknown dose (Sato et al., VLSI Symposium 2008).", "limits": "There is no silicon channel, gate metal or fixed charge, and the layer was put at the interface by hand. The potentials have no explicit long-range electrostatics. PET-MAD's energies favour large dipoles more than r²SCAN's do, so it probably exaggerates differences between layers. The slab's free faces can set its gap. The melt's height is fixed by an assumed volume for each oxide, which the added thickness mostly repeats.", "note": "This is one small glass. Its step scatters from glass to glass by 0.6 to 1.2 V, depending on the layer, so only the mean of many is a prediction. A state's shares are as the DFT code divides it among the atoms, and another division would give other shares.", "zero_of_the_shifts": "The blank only adds HfO₂ to HfO₂, which should shift nothing, yet its vacuum step lies 0.21 ± 0.05 V from that of the stack with no layer, for an unknown cause. So the zero of these shifts is unsure by about that much, and those from the blank were mostly more negative than the measured ones.", "threshold_shift_of_all_cells_V": {"mean": -0.225, "standard_error": 0.069, "cells": 127, "mean_from_the_stack_with_no_layer": -0.007}, "r2SCAN": {"vacuum_step_hafnia_less_silica_eV": -1.277, "slab_gap_eV": 4.219, "highest_filled_state_shares": {"Si": 0.0, "O": 0.95, "Hf": 0.05, "Ge": 0.0, "La": 0.0}, "lowest_empty_state_shares": {"Si": 0.06, "O": 0.56, "Hf": 0.06, "Ge": 0.26, "La": 0.06}, "threshold_shift_V": 0.21, "largest_force_left_eV_per_angstrom": 0.097, "dopants": {"Ge": {"effective_coordination_number": 3.93, "oxygen_bond_angstrom": 1.762, "share_of_its_oxygens_on_Si": 0.5, "share_of_its_oxygens_on_Hf": 0.75}, "La": {"effective_coordination_number": 3.92, "oxygen_bond_angstrom": 2.369, "share_of_its_oxygens_on_Si": 0.44, "share_of_its_oxygens_on_Hf": 0.67}}, "Si_O_Si_bridges": 45, "oxygens_on_one_Si": 7, "O_O_bonds": 0}, "structure_from_the_learned_potentials": {"cell_angstrom": [10.5, 10.5, 28.0], "elements": "Si Si Si O O Si O Si O O O O O Si O Si O Si O O O Si O O Si O O O O O Si Si Si O Si Si O Si O O O O Si O Si O O O O O Si Si O O O Si Si O O O Si O O Si O O O O O O O O Hf O O O Hf O O O O O O O O O O O Hf Hf O O O O Hf O Hf Hf Hf Hf Hf O O O O Hf O Hf O Hf Hf O O O O Hf O O Hf O Hf Hf Hf O O Hf Hf O Hf Hf O O O O Hf O O O O O O O O O Ge La O Ge O O O O O La O", "tags": "10000010011110101010001000001111110011000001101000111111111011110110100012221221221222211111122111212121121212221121112221122111221221211122122111111111111", "positions_angstrom": [[4.179, 5.502, 13.495], [4.351, 6.326, 8.938], [2.448, 8.462, 8.089], [2.838, 4.144, 6.249], [7.627, 9.33, 5.391], [5.653, 1.527, 7.838], [5.312, 0.554, 9.094], [7.677, 0.293, 6.086], [6.146, 0.677, 6.519], [10.109, 3.708, 10.348], [8.854, 6.833, 12.656], [4.059, 6.42, 10.516], [2.666, 8.069, 15.359], [7.079, 5.138, 6.191], [9.09, 10.371, 12.267], [1.261, 4.443, 6.499], [2.444, 5.331, 12.919], [0.442, 7.311, 6.44], [4.639, 8.964, 10.815], [1.574, 8.473, 6.705], [0.241, 3.421, 5.698], [9.214, 2.897, 6.014], [6.41, 7.054, 11.661], [8.537, 1.519, 5.355], [8.112, 7.9, 6.021], [5.745, 7.101, 8.779], [7.882, 7.853, 7.642], [10.353, 6.924, 7.89], [2.201, 4.266, 10.484], [7.01, 5.623, 16.73], [0.077, 7.591, 9.42], [9.737, 10.391, 10.755], [7.825, 6.301, 11.505], [0.374, 6.179, 10.202], [7.291, 6.694, 8.631], [4.309, 4.074, 6.927], [4.274, 7.082, 12.959], [9.741, 5.87, 13.66], [3.362, 9.729, 8.437], [4.557, 2.524, 7.24], [8.149, 4.062, 5.63], [8.451, 0.153, 7.503], [8.473, 1.536, 8.372], [9.72, 8.832, 10.143], [4.156, 10.189, 9.794], [7.405, 5.312, 7.783], [1.496, 8.368, 9.373], [3.285, 7.091, 8.003], [7.002, 2.208, 8.441], [9.685, 7.836, 5.587], [4.844, 7.478, 11.486], [9.314, 3.789, 11.767], [8.2, 6.638, 9.953], [3.498, 5.339, 15.034], [7.104, 1.176, 13.754], [8.673, 1.063, 13.371], [2.066, 0.907, 11.67], [8.932, 0.961, 9.82], [9.573, 0.957, 14.743], [4.376, 4.826, 8.362], [2.687, 3.99, 12.019], [4.327, 4.03, 12.599], [2.171, 2.456, 12.303], [0.796, 4.658, 9.728], [0.984, 4.418, 8.118], [3.321, 0.752, 10.663], [0.716, 0.577, 10.835], [9.368, 2.627, 7.612], [0.441, 6.696, 14.369], [7.318, 6.586, 5.457], [1.026, 5.926, 5.861], [5.529, 4.662, 6.002], [1.03, 9.945, 18.537], [3.56, 6.444, 20.823], [6.047, 1.197, 22.582], [3.56, 9.943, 20.824], [6.354, 2.927, 18.475], [6.09, 6.444, 20.625], [0.842, 6.44, 20.646], [4.916, 4.659, 18.932], [6.046, 4.695, 22.579], [3.248, 1.19, 22.643], [4.98, 1.247, 18.921], [8.487, 8.192, 22.645], [0.802, 4.69, 22.602], [6.047, 8.2, 22.575], [8.816, 2.937, 20.831], [10.288, 4.632, 12.785], [6.367, 9.968, 18.476], [3.681, 8.391, 17.216], [4.961, 8.234, 18.98], [10.163, 4.67, 18.965], [7.406, 8.036, 18.388], [6.089, 9.951, 20.621], [2.099, 6.441, 22.226], [7.507, 1.237, 18.704], [0.825, 6.431, 18.512], [8.84, 4.567, 17.298], [9.934, 1.188, 21.125], [8.933, 1.225, 17.129], [7.34, 9.942, 22.21], [2.167, 10.375, 12.874], [0.844, 9.942, 20.645], [2.439, 2.97, 16.996], [1.802, 5.869, 16.736], [2.098, 2.939, 22.225], [9.025, 2.398, 12.465], [9.931, 4.688, 21.128], [7.729, 10.077, 16.905], [7.34, 6.441, 22.212], [2.099, 9.941, 22.226], [8.816, 9.94, 20.829], [10.163, 8.244, 18.951], [2.187, 1.22, 18.807], [6.091, 2.94, 20.623], [1.076, 2.953, 18.533], [2.204, 4.744, 18.842], [7.662, 2.861, 16.771], [7.339, 2.938, 22.211], [3.247, 8.191, 22.642], [4.678, 4.693, 21.106], [3.539, 4.677, 17.325], [6.137, 6.389, 18.502], [0.844, 2.935, 20.643], [3.562, 2.942, 20.827], [8.836, 8.336, 17.013], [3.656, 1.283, 17.28], [2.422, 10.108, 16.991], [4.677, 8.195, 21.104], [4.679, 1.193, 21.105], [5.864, 5.378, 14.128], [0.803, 8.192, 22.603], [8.486, 4.688, 22.643], [9.728, 6.447, 17.136], [9.932, 8.191, 21.128], [7.509, 4.625, 18.827], [10.156, 1.121, 18.865], [10.293, 9.868, 16.865], [0.803, 1.193, 22.602], [8.489, 1.188, 22.644], [10.176, 2.978, 17.03], [8.817, 6.44, 20.833], [3.246, 4.692, 22.64], [4.955, 9.977, 17.041], [2.035, 6.464, 15.092], [1.437, 0.007, 14.886], [3.676, 1.257, 15.211], [7.136, 6.174, 15.072], [4.975, 3.036, 16.902], [7.771, 7.775, 15.324], [8.675, 5.239, 14.764], [4.564, 6.535, 17.15], [7.922, 4.672, 11.615], [5.441, 2.412, 14.491], [2.158, 8.076, 18.492]]}, "structure_after_r2SCAN": {"cell_angstrom": [10.5, 10.5, 28.0], "elements": "Si Si Si O O Si O Si O O O O O Si O Si O Si O O O Si O O Si O O O O O Si Si Si O Si Si O Si O O O O Si O Si O O O O O Si Si O O O Si Si O O O Si O O Si O O O O O O O O Hf O O O Hf O O O O O O O O O O O Hf Hf O O O O Hf O Hf Hf Hf Hf Hf O O O O Hf O Hf O Hf Hf O O O O Hf O O Hf O Hf Hf Hf O O Hf Hf O Hf Hf O O O O Hf O O O O O O O O O Ge La O Ge O O O O O La O", "tags": "10000010011110101010001000001111110011000001101000111111111011110110100012221221221222211111122111212121121212221121112221122111221221211122122111111111111", "positions_angstrom": [[3.91, 5.483, 13.41], [4.351, 6.326, 8.938], [2.448, 8.462, 8.089], [2.838, 4.144, 6.249], [7.627, 9.33, 5.391], [5.653, 1.527, 7.838], [5.287, 0.579, 9.11], [7.677, 0.293, 6.086], [6.146, 0.677, 6.519], [9.939, 3.745, 10.29], [8.634, 6.815, 12.63], [3.966, 6.409, 10.488], [2.312, 8.079, 15.207], [7.079, 5.138, 6.191], [9.007, 10.352, 12.231], [1.261, 4.443, 6.499], [2.208, 5.308, 12.796], [0.442, 7.311, 6.44], [4.538, 8.981, 10.814], [1.574, 8.473, 6.705], [0.241, 3.421, 5.698], [9.214, 2.897, 6.014], [6.241, 7.053, 11.644], [8.537, 1.519, 5.355], [8.112, 7.9, 6.021], [5.745, 7.101, 8.779], [7.882, 7.853, 7.642], [10.353, 6.924, 7.89], [2.066, 4.164, 10.432], [6.559, 5.663, 16.575], [0.075, 7.583, 9.42], [9.662, 10.362, 10.718], [7.639, 6.295, 11.471], [0.329, 6.17, 10.199], [7.291, 6.694, 8.631], [4.309, 4.074, 6.927], [4.04, 7.078, 12.911], [9.448, 5.812, 13.626], [3.362, 9.729, 8.437], [4.557, 2.524, 7.24], [8.149, 4.062, 5.63], [8.451, 0.153, 7.503], [8.473, 1.536, 8.372], [9.686, 8.81, 10.113], [4.113, 10.22, 9.796], [7.405, 5.312, 7.783], [1.493, 8.358, 9.374], [3.285, 7.091, 8.003], [7.002, 2.208, 8.441], [9.685, 7.836, 5.587], [4.681, 7.489, 11.479], [9.092, 3.775, 11.682], [8.141, 6.659, 9.973], [3.182, 5.344, 14.935], [6.809, 1.124, 13.531], [8.394, 1.057, 13.238], [1.95, 0.868, 11.602], [8.846, 0.943, 9.821], [9.211, 1.007, 14.658], [4.376, 4.826, 8.362], [2.482, 3.92, 11.977], [4.084, 3.977, 12.556], [1.956, 2.395, 12.279], [0.688, 4.643, 9.704], [0.984, 4.418, 8.118], [3.251, 0.784, 10.642], [0.632, 0.562, 10.719], [9.368, 2.627, 7.612], [0.14, 6.675, 14.267], [7.318, 6.586, 5.457], [1.026, 5.926, 5.861], [5.529, 4.662, 6.002], [0.532, 9.954, 18.362], [3.032, 6.449, 20.644], [5.519, 1.203, 22.403], [3.032, 9.949, 20.646], [5.871, 2.93, 18.312], [5.561, 6.45, 20.447], [0.314, 6.445, 20.468], [4.427, 4.656, 18.77], [5.518, 4.7, 22.401], [2.719, 1.195, 22.464], [4.48, 1.256, 18.758], [7.958, 8.197, 22.467], [0.273, 4.696, 22.424], [5.519, 8.206, 22.397], [8.288, 2.942, 20.652], [10.016, 4.563, 12.784], [5.89, 9.982, 18.31], [3.219, 8.409, 17.096], [4.463, 8.26, 18.822], [9.666, 4.677, 18.793], [6.903, 8.049, 18.221], [5.56, 9.956, 20.443], [1.57, 6.446, 22.047], [7.016, 1.255, 18.514], [0.355, 6.429, 18.34], [8.365, 4.575, 17.129], [9.406, 1.194, 20.947], [8.465, 1.236, 16.922], [6.811, 9.947, 22.031], [1.987, 10.279, 12.756], [0.315, 9.947, 20.466], [1.955, 2.98, 16.837], [1.385, 5.88, 16.58], [1.57, 2.945, 22.047], [8.766, 2.365, 12.313], [9.403, 4.694, 20.949], [7.268, 10.079, 16.746], [6.811, 6.447, 22.034], [1.57, 9.946, 22.048], [8.288, 9.945, 20.65], [9.646, 8.258, 18.776], [1.683, 1.227, 18.641], [5.563, 2.945, 20.444], [0.585, 2.965, 18.364], [1.71, 4.748, 18.685], [7.168, 2.86, 16.56], [6.811, 2.943, 22.033], [2.718, 8.196, 22.463], [4.15, 4.699, 20.928], [3.079, 4.667, 17.179], [5.659, 6.396, 18.339], [0.316, 2.94, 20.465], [3.034, 2.948, 20.648], [8.381, 8.349, 16.886], [3.169, 1.302, 17.124], [1.952, 10.115, 16.835], [4.149, 8.2, 20.925], [4.151, 1.199, 20.927], [5.56, 5.329, 14.0], [0.274, 8.198, 22.424], [7.957, 4.693, 22.465], [9.274, 6.451, 16.974], [9.404, 8.197, 20.949], [7.016, 4.621, 18.656], [9.649, 1.118, 18.676], [9.834, 9.844, 16.681], [0.275, 1.198, 22.424], [7.961, 1.193, 22.466], [9.692, 2.997, 16.866], [8.288, 6.446, 20.655], [2.717, 4.698, 22.462], [4.493, 9.986, 16.881], [1.728, 6.463, 14.957], [1.054, -0.057, 14.695], [3.263, 1.254, 15.074], [6.781, 6.19, 14.926], [4.5, 3.038, 16.748], [7.378, 7.794, 15.147], [8.327, 5.218, 14.7], [4.088, 6.547, 17.029], [7.704, 4.663, 11.529], [5.122, 2.333, 14.393], [1.652, 8.09, 18.329]]}, "run_times": ["melt and quench of 2 cells with the learned potential PET-MAD, 64 runs (155 atoms): 2,180 to 5,433 s each on 4 vCPUs (AMD EPYC, Intel Xeon).", "r²SCAN relaxation, 128 runs (155 atoms): 104 to 811 s each on 16 vCPUs (AMD EPYC, Intel Xeon).", "HSE06 single point, 4 runs (155 atoms): 494 to 588 s each on 16 vCPUs (AMD EPYC)."]}